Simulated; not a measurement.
{"fragment": "cyclo[CCCH2CH2CCHCH2CH2]", "formula": "C8H9", "face": "Ir(100)", "about": "Part of a network of reactions for the thermal atomic layer deposition of Ir on itself. The slab was cut from the crystal at rev-vdW-DF2's lattice (a = 3.859 Å), and is 7.7 Å thick, with its lowest 60% of atoms held. In rev-vdW-DF2 its surface energy is 22% above that of the lowest face that was tried, (111). In rev-vdW-DF2's tests of this slab with Cl, CO and an adatom, a finer k-mesh than the energies' moved an energy of adsorption by up to 0.009 eV (0.5%), a wider cell (where the site was the same) by 0.02 eV (0.9%), and more held layers by 0.06 eV (3.3%), where the percentages are of those energies' mean size. This face is as it was cut. A real clean Ir(100) takes on a denser, nearly hexagonal top layer, which many adsorbates undo, and which wasn't calculated.", "method": "Plane-wave PAW DFT. rev-vdW-DF2 made the structures and vibrations, from starts that learned potentials proposed, and r²SCAN+rVV10, optB88-vdW and RPBE are single points on those structures. optB88-vdW is close kin to rev-vdW-DF2, so their agreement shows little, and RPBE has no dispersion, so it binds large fragments too weakly. A star marks what is adsorbed. Each fragment is alone in its cell on a clean face, where a film that grows is crowded and rough. Energies are electronic, with no zero-point energy unless they say so. The slab is Ir80, with its lowest 48 atoms held, in a cell of 1.19 nm² by 25 Å, with a dipole correction. Its k-mesh is 2×2 shifted for structures and 3×3 shifted for energies, which are extrapolated from a Gaussian smearing of 0.2 eV. Each energy had a search for lower electronic states. rev-vdW-DF2's also tested for a magnet, and the other methods have spin only where it found one. Free molecules and solids were relaxed in rev-vdW-DF2 too, in cells and meshes of their own, and each method has one cutoff for them and the slab. Atoms count as bonded within 1.22 times the sum of their covalent radii plus 0.1 Å, and hollows of different stacking aren't told apart. Wavenumbers are with the slab held still, so by the reduced mass the stretch of a bond to one of its atoms is too low, by up to about half where that atom is much the lighter.", "search": "The learned potential PET-MAD relaxed 112 starts, which were made by docking it at random sites. It then tried 96 changes to the lowest. Another learned potential relaxed 144 more starts. DFT relaxed 3 of the proposed structures.", "known_errors": ["Against 9 binding energies of H, O and small molecules on Ru, Rh and Ir, derived from measurements, the mean absolute error was 0.33 eV (29% of the mean size) in rev-vdW-DF2, 0.49 (43%) in r²SCAN+rVV10, 0.33 (29%) in optB88-vdW and 0.29 (25%) in RPBE. In rev-vdW-DF2, all of them were too strong. RPBE's error is mostly that of NH₃ and two alkanes, which it binds too weakly or not at all. In rev-vdW-DF2, 7 differences between them of over 0.2 eV (0.61 on average) were 25% off, and 100% had the right sign. So rev-vdW-DF2 missed our pass mark (0.2 eV and 25%, with differences under 50% off and 85% right in sign). Trends between faces are barely tested. No measured case had a halogen, a precursor or a large ligand, or was on Mo or a compound.", "A random 75 early fragments were searched again, about three times as hard and from another seed. In rev-vdW-DF2 that found a state over 0.1 eV lower (3% of a mean formation energy) in 6 of them, by at most 0.8 eV. The larger ones among them had had about 50 to 65 starts on PET-MAD, where later ones have 112."], "first_starts_that_became_something_else_on_PET-MAD": {"cyclo[CCCH2CH2CCCH2CH2]* + H*": 5, "[C]1[CH2][CH2][CH][C]2[CH2][CH2][C]12*": 1}, "formation_energy_eV": {"reaction": "8 CH4(g) → cyclo[CCCH2CH2CCHCH2CH2]* + 11.5 H2(g)", "rev-vdW-DF2": 5.79, "r²SCAN+rVV10": 6.34, "optB88-vdW": 5.97, "RPBE": 8.83, "range": "3.04 eV, 45% of their mean size (0.55 eV without RPBE)", "signs": "agree"}, "in_rev-vdW-DF2": {"bonded": "C to 2 Ir (×3); C to 1 Ir", "bonds_to_the_slab_Å": {"C1–Ir(s)": [2.04, 2.23], "C2–Ir(s)": [2.04, 2.17], "C9–Ir(s)": [2.2], "C11–Ir(s)": [2.04, 2.16]}, "own_bonds_Å": {"C1–C2": 1.44, "C2–C3": 1.53, "C3–C6": 1.56, "C6–C9": 1.53, "C9–C11": 1.45, "C11–C12": 1.53, "C1–C15": 1.53, "C12–C15": 1.55}, "bader_charge_e": -0.45, "bader_charges_e": {"C1": -0.23, "C2": -0.23, "C3": 0.04, "C6": 0.04, "C9": -0.13, "C11": -0.21, "C12": 0.04, "C15": 0.04}, "work_function_eV": {"clean": 5.81, "with_it": 4.61}, "d_band_centre_of_the_bonded_atoms_when_clean_eV": -2.02, "largest_move_of_a_slab_atom_Å": 0.27, "wavenumbers_cm-1": "97 157 174 217 242 281 291 334 346 395 480 499 547 569 663 691 789 791 820 848 882 894 961 979 980 1041 1057 1120 1149 1158 1169 1188 1234 1238 1270 1277 1295 1305 1394 1417 1424 1446 2686 2842 2927 2929 2936 2953 2975 2991 2997", "poses_and_their_eV_above_it_on_the_structures_mesh": [["C to 2 Ir (×3); C to 1 Ir", 0.0], ["C to 2 Ir (×4); H to 1 Ir", 0.03], ["C to 2 Ir (×3); C to 1 Ir", 0.17]], "structure_Å": "C1 0.00 0.00 1.63; C2 -0.95 -1.07 1.64; C3 -1.07 -1.98 2.87; H4 -1.42 -1.38 3.73; H5 -1.85 -2.73 2.67; C6 0.27 -2.71 3.20; H7 0.03 -3.74 3.48; H8 0.75 -2.24 4.08; C9 1.28 -2.75 2.06; H10 1.71 -3.76 1.88; C11 2.18 -1.65 1.76; C12 2.23 -0.46 2.71; H13 2.96 0.27 2.33; H14 2.61 -0.81 3.69; C15 0.86 0.25 2.87; H16 1.02 1.33 2.99; H17 0.33 -0.10 3.77; Ir(s) 0.56 1.14 0.04; Ir(s) 0.62 -1.65 0.27; Ir(s) -2.14 -1.59 0.06; Ir(s) 3.37 -1.65 0.10"}, "run_times": ["a search for a fragment's poses with the learned potential PET-MAD (97 atoms): 704 s on 16 vCPUs (Intel Xeon).", "relaxations with a learned potential, and not DFT (97 atoms): 21 s on one shared H100.", "rev-vdW-DF2 relaxation of a slab, 4 runs (80 to 97 atoms): 58 to 225 s each on 16 vCPUs (AMD EPYC, Intel Xeon).", "rev-vdW-DF2 single point on a slab, with a search for lower electronic states, 4 runs (80 to 97 atoms): 29 to 641 s each on 16 vCPUs (AMD EPYC).", "r²SCAN+rVV10 single point on a slab, with a search for lower electronic states, 2 runs (80 to 97 atoms): 193 to 237 s each on 16 vCPUs (AMD EPYC).", "optB88-vdW single point on a slab, with a search for lower electronic states, 2 runs (80 to 97 atoms): 49 to 78 s each on 16 vCPUs (AMD EPYC).", "RPBE single point on a slab, with a search for lower electronic states, 2 runs (80 to 97 atoms): 56 to 60 s each on 16 vCPUs (AMD EPYC).", "rev-vdW-DF2 force constants of an adsorbate by finite differences in the DFT code, 3 runs (97 atoms): 732 to 963 s each on 16 vCPUs (AMD EPYC)."]}